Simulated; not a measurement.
{"formula": "NiPdB", "space_group": "P2_1/m", "property": "electric field gradients and quadrupole couplings", "method": {"name": "r²SCAN", "program": "our DFT code", "known_error": "In our tests on 74 crystals, 83 quadrupole couplings of various elements lay typically 10% from the measured ones, and within 25% four times in five, though small ones can be far off."}, "notes": ["The gradients are for atoms at rest. Vzz is the tensor's principal value of largest size. A coupling is the size of eQVzz/h, for the isotope's tabulated quadrupole moment Q (Stone, IAEA, INDC(NDS)-0833, 2021).", "The gradient at Pd is what is left of large parts that cancel. In our repeats of gradients over 0.3 × 10²¹ V/m² that passed our other checks, our DFT code's and VASP's sizes differed by over a quarter at 3 of 36 sites of Pd and 12 of 55 of Pt.", "The gradient at Ni is less sure than the known error says. In our repeats of gradients over 0.3 × 10²¹ V/m² that passed our other checks, our DFT code's and VASP's sizes differed by over a quarter at 17 of 48 sites of Ni and 12 of 44 of Ir, against 4% of all others."], "caution": "Some of these results are doubtful; see the notes after them.", "values": {"sites": {"Ni": {"Vzz_1e21_V_per_m2": -2.38, "asymmetry": 0.47, "isotope": "61Ni", "quadrupole_coupling_size_MHz": 9.34, "highest_NQR_line_MHz": 4.84}, "Pd": {"Vzz_1e21_V_per_m2": -3.99, "asymmetry": 0.52, "isotope": "105Pd", "quadrupole_coupling_size_MHz": 63.7, "highest_NQR_line_MHz": 18.3}, "B": {"Vzz_1e21_V_per_m2": 0.5, "asymmetry": 0.68, "Vzz_axis": "at 64° to its shortest bond (to B)", "isotope": "11B", "quadrupole_coupling_size_MHz": 0.493, "highest_NQR_line_MHz": 0.265}}}, "structure": {"cell": {"a": 4.006, "b": 2.998, "c": 5.326, "beta": 99.91}, "sites": [["Ni", "2e", 0.1752, 0.25, 0.154], ["Pd", "2e", 0.2769, 0.25, 0.6476], ["B", "2e", 0.6406, 0.25, 0.0356]], "relaxed_in": "r²SCAN", "starting_structure": "a calculated one from the Alexandria database"}, "ground_state": {"method": "r²SCAN", "program": "our DFT code", "energy_above_hull_meV_per_atom": 83, "magnetic_order": "none"}, "notes_on_the_results": {"notes": ["By Löwdin's projections, B's p orbital along the axis of Vzz holds 0.89 electrons, and the two across it 0.91 each on average. These counts move charge from anions to cations, so they compare only between sites with like neighbours, and to about 0.03 electron. In our tests an imbalance of under 0.2 electron followed the gradient poorly.", "At Ni and Pd, a coarser mesh of k-points may change the gradient by up to a quarter, or by 0.04 × 10²¹ V/m² where it is small."]}, "run_times": {"this_property": ["Our DFT code, r²SCAN single point with electric field gradients, 2 runs (6 atoms): 14 s (2,880 k-points) and 35 s (6,080 k-points) on 16 vCPUs (Intel Xeon).", "Our DFT code, r²SCAN single point (6 atoms, 1,320 k-points): 58 s on 4 vCPUs (Intel Xeon).", "Together these used 17 vCPU-minutes."]}}